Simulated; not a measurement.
{"formula": "MgTiO3", "space_group": "R-3", "property": "point defect", "of": {"defect": "Ti on Mg's site"}, "method": {"name": "DD-RSH-CAM supercell at one k-point, with the atoms held where r²SCAN left them after a search in PBEsol, and corrected for its size", "program": "Our DFT code for the hybrid's energies, with VASP 6.6.1 for the search and the defect's orbitals, our DFT code for the band gap and the permittivities, and pydefect 0.10.1 for the correction", "known_error": "This sort of defect wasn't checked systematically, but donors' levels deeper than 0.1 eV were 0.4 eV from measured ones on average, and anion vacancies' 0.2 eV. Those checks against measurement, and any on this hybrid's levels in the notes, took its energies from VASP, and weren't repeated with our DFT code's, which are used here."}, "notes": ["Charges from +2 to −2 were calculated, in a supercell of 80 atoms whose images lie 10.1 Å apart. There, at one mean-value k-point, away from Γ, VASP relaxed 18 defect structures with PBEsol, and then, with r²SCAN, the best at each charge that the defect held. A relaxation stops, often at its first step in the second functional, once it is predicted to gain under 4 meV more in the first or 8 meV in the second, and that gain is counted. One that runs out of steps may have up to 50 meV left. The size correction (after Kumagai and Oba) uses a static permittivity of 12 to 21 by axis.", "Where Ti has a partly filled d or f shell, its levels are less sure, since its structures and spins are r²SCAN's, and a hybrid too can misplace such a shell.", "Each charge's spin was chosen in PBEsol, at a k-point that splits degenerate levels, so a higher one may be the true one. Only the nearest neighbours are listed, so longer bonds may be left out.", "The remaining notes are on the crystal's structure and ground state.", "In a wide-gap oxide of Ti, V, Nb, Ta, Mo or W, the gap in r²SCAN is typically 0 to 15% below the measured edge of absorption, by our tests."], "caution": "Some of these results are doubtful; see the notes after them.", "structure": {"cell": {"a": 5.054, "c": 13.879}, "sites": [["Mg", "6c", 0, 0, 0.1454], ["Ti", "6c", 0, 0, 0.356], ["O", "18f", 0.0177, 0.3717, 0.92]], "relaxed_in": "r²SCAN", "starting_structure": "a measured one from the Crystallography Open Database"}, "values": {"host_band_gap_eV": 6.77, "stable_charges": null, "transition_levels": [{"charges": "+2/+1", "above_valence_band_eV": 4.34, "below_conduction_band_eV": 2.43}, {"charges": "+1/-2", "above_valence_band_eV": null, "below_conduction_band_eV": null}]}, "ground_state": {"method": "r²SCAN", "program": "our DFT code", "energy_above_hull_meV_per_atom": 0, "magnetic_order": "none"}, "notes_on_the_results": {"notes": ["VASP then ran DD-RSH-CAM on five of the defect's structures and on the perfect cell, with the atoms held. Those are the states that were stable in r²SCAN or might become so, and the hybrid hasn't tested any other charge. The valence-band top is the perfect cell's highest level, moved by r²SCAN's step from its k-point to the true top, and the gap of 6.8 eV is DD-RSH-CAM's by our DFT code. DD-RSH-CAM's share of exact exchange falls from 100% at short range to 23% at long range, which is the inverse of the crystal's electronic permittivity, and is half way between at 0.3 Å. Where a band edge is made of d levels whose shell isn't full, DD-RSH-CAM's gap can be far too wide: by 1 to 3 eV in the monoxides from MnO to NiO (Liu et al., 2020, J. Phys.: Condens. Matter 32, 015502). In our tests it is 0.7 eV too wide in TiO₂, whose shell is empty, and in LiCoO₂, whose cobalt has no moment, it is 6.5 eV where HSE06 gives 4.2. Our DFT code then ran each of VASP's DD-RSH-CAM supercells again, with its own PAW files, starting from VASP's spins, and sought no other spin. The hybrid's energies and forces, the potentials for its size corrections and the perfect cell's levels are all our DFT code's. VASP's runs give only the shapes and heights of the defect's orbitals, which decide whether a state counts, and the atoms' shares of the spin.", "The study in r²SCAN has these doubts. At a charge of −2, but for the move of the conduction-band bottom to HSE06's, electrons are bound hardly more deeply than in the perfect crystal, if at all, and may lie on the host. So that charge isn't counted. Whether a charge more negative than −1 is stable isn't known, since that turns on an energy that this method can't give. The hybrid ran only on its structures, so a level beside a charge of −2 isn't settled here either.", "As the Fermi level rises through the gap, the defect's charge seems to go from +2 to +1, then −2. (+2/+1) lies 4.34 eV above the valence-band top and 2.43 eV below the conduction-band bottom. (+1/−2) isn't settled, and came out 5.65 eV above the valence-band top and 1.12 eV below the conduction-band bottom. It takes more than one electron at once (negative U), and there the charge 0 lies 0.05 eV higher and −1 lies 0.15 eV higher.", "Counting from the valence-band top, the study from r²SCAN's energies, in HSE06's gap of 5.3 eV, has (+2/+1) at 3.93 eV; (+1/0) at 4.33 eV; (0/−1) at 4.59 eV; (−1/−2) at 4.81 eV. That puts (+2/+1) 1.38 eV, (+1/0) 0.98 eV, (0/−1) 0.72 eV and (−1/−2) 0.50 eV below HSE06's conduction-band bottom. Not all of that study's levels are settled. That study's figures are by VASP.", "At a charge of +2, it has 6 O at 1.91 to 2.08 Å, where Mg had 6 O at 2.05 to 2.15 Å. At a charge of +1, with one unpaired electron and 95% of the atoms' spin on one Ti, it has 6 O at 1.96 to 2.10 Å, where Mg had 6 O at 2.05 to 2.15 Å. At a charge of −2, with two unpaired electrons and 95% of the atoms' spin on four Ti, it has 6 O at 2.00 to 2.09 Å, where Mg had 6 O at 2.05 to 2.15 Å.", "At a charge of −2, DD-RSH-CAM leaves a force of 2.7 eV/Å, net of any in the perfect cell, on an atom, so that state might gain up to some tenths of an eV by relaxing."]}, "run_times": {"this_property": ["Our DFT code, r²SCAN DFPT permittivity and Born charges with their ground state (10 atoms, 98 k-points, 98-point k-mesh for the density and further k-points of its own for the field's response): 3 s on 16 vCPUs (AMD EPYC).", "Our DFT code, RPA@r²SCAN dielectric matrix at one q-point with its ground state (10 atoms, 9 k-points, 918 empty bands, 150 eV screening cutoff): 6 s on 16 vCPUs (AMD EPYC).", "Our DFT code, DD-RSH-CAM single point (10 atoms, 4×4×4 k-mesh): 8 s on 16 vCPUs (AMD EPYC).", "Our DFT code, DD-RSH-CAM's screened stand-in single point with band energies (10 atoms, 4×4×4 k-mesh, bands at 4 k-points): 24 s on 16 vCPUs (Intel Xeon).", "Our DFT code, r²SCAN single point (10 atoms, 98 k-points): 4 s on 4 vCPUs (AMD EPYC).", "Our DFT code, HSE06 single point with band energies (10 atoms, 4×4×4 k-mesh, bands at 4 k-points): 26 s on 16 vCPUs (AMD EPYC).", "Our DFT code, r²SCAN single point with band energies (10 atoms, 6×6×6 k-mesh, bands at 4 k-points): 7 s on 4 vCPUs (AMD EPYC).", "Our DFT code, r²SCAN DFPT Γ-point phonons, permittivity and Born charges with their ground state (10 atoms, 98 k-points, 98-point k-mesh for the density and further k-points of its own for the field's response): 7 s on 16 vCPUs (AMD EPYC).", "pydefect, finite-size charge corrections, 24 runs: 1 to 3 s each on 4 vCPUs, summing to 53 s.", "Our DFT code, DD-RSH-CAM single point of a supercell, 6 runs (80 atoms, 1 k-point): from 3.0 min to 41 min (spin-polarised) on 4 vCPUs (Intel Xeon), summing to 2.5 h.", "Its runs, timed or not, include those on the perfect crystal, and the semilocal search for the defect's structures."]}}